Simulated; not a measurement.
{"formula": "KNa3Cl4", "space_group": "Cmmm", "property": "electric field gradients and quadrupole couplings", "method": {"name": "r²SCAN+rVV10", "program": "dft", "known_error": "In our tests on 74 crystals, 83 quadrupole couplings of various elements lay typically 10% from the measured ones, and within 25% four times in five, though small ones can be far off."}, "notes": ["The gradients are for atoms at rest. Vzz is the tensor's principal value of largest size. A coupling is the size of eQVzz/h, for the isotope's tabulated quadrupole moment Q (Stone, IAEA, INDC(NDS)-0833, 2021). A site's number counts its element's sites in the structure's order.", "The remaining notes are on the crystal's structure and ground state.", "The gap of a halide in r²SCAN+rVV10 is typically 25 to 35% too narrow, by our tests."], "caution": "Some of these results are doubtful; see the notes after them.", "values": {"sites": {"K": {"Vzz_1e21_V_per_m2": 0.62, "asymmetry": 0.76, "isotope": "39K", "quadrupole_coupling_size_MHz": 0.9, "highest_NQR_line_MHz": 0.491}, "Na1": {"Vzz_1e21_V_per_m2": -0.168, "asymmetry": 0.6, "isotope": "23Na", "quadrupole_coupling_size_MHz": 0.422, "highest_NQR_line_MHz": 0.223}, "Na2": {"Vzz_1e21_V_per_m2": -0.21, "asymmetry": 0.84, "isotope": "23Na", "quadrupole_coupling_size_MHz": 0.53, "highest_NQR_line_MHz": 0.295}, "Cl1": {"Vzz_1e21_V_per_m2": 1.76, "asymmetry": 0.22, "Vzz_axis": "along b (towards a neighbouring Na)", "isotope": "35Cl", "quadrupole_coupling_size_MHz": 3.48, "highest_NQR_line_MHz": 1.76}, "Cl2": {"Vzz_1e21_V_per_m2": -1.76, "asymmetry": 0.16, "Vzz_axis": "along b (along its bonds to K and Na)", "isotope": "35Cl", "quadrupole_coupling_size_MHz": 3.47, "highest_NQR_line_MHz": 1.74}}}, "structure": {"cell": {"a": 8.171, "b": 11.512, "c": 4.052}, "sites": [["K", "2a", 0, 0, 0], ["Na", "2b", 0.5, 0, 0], ["Na", "4f", 0.25, 0.25, 0.5], ["Cl", "4h", 0.2697, 0, 0.5], ["Cl", "4i", 0, 0.2593, 0]], "relaxed_in": "r²SCAN+rVV10", "starting_structure": "a calculated one from the Alexandria database"}, "ground_state": {"method": "r²SCAN+rVV10", "program": "dft", "energy_above_hull_meV_per_atom": 25, "magnetic_order": "none"}, "notes_on_the_results": {"notes": ["By Löwdin's projections, Cl1's p orbital along the axis of Vzz holds 1.92 electrons, and the two across it 1.93 each on average; Cl2's p orbital along the axis of Vzz holds 1.93 electrons, and the two across it 1.92 each on average. These counts move charge from anions to cations, so they compare only between sites with like neighbours, and to about 0.03 electron. In our tests an imbalance of under 0.2 electron followed the gradient poorly.", "Where the asymmetry is near 1, Vzz's sign and axis say little."]}, "run_times": {"this_property": ["r²SCAN+rVV10 single point with electric field gradients (8 atoms, 224 k-points): 14 s on 4 vCPUs (Intel Xeon).", "r²SCAN+rVV10 single point (8 atoms, 224 k-points): 18 s on 4 vCPUs (Intel Xeon).", "Together these used 2.1 vCPU-minutes."]}}